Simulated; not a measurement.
{"formula": "HgIn4P4S", "space_group": "R3m", "property": "electric field gradients and quadrupole couplings", "method": {"name": "r²SCAN+rVV10", "program": "dft", "known_error": "These runs use's own PAW data, which differ from the ground state's."}, "notes": ["The gradients are for atoms at rest. Vzz is the tensor's principal value of largest size. A coupling is the size of eQVzz/h, for the isotope's tabulated quadrupole moment Q (Stone, IAEA, INDC(NDS)-0833, 2021). A site's number counts its element's sites in the structure's order.", "Spin–orbit coupling is left out, which can move the gradients at and beside Hg and In. In our tests it moved some heavy elements' by next to nothing, and Bi's in Bi₂Se₃ by over half.", "We haven't compared a gradient at Hg with measurement, so the known error doesn't cover it.", "The remaining notes are on the crystal's structure and ground state.", "Without spin–orbit coupling, a narrow gap in r²SCAN+rVV10 of a compound of Sb, Te, Hg or Tl can be too wide as well as too narrow."], "structure": {"cell": {"a": 4.158, "c": 51.099}, "sites": [["Hg", "3a", 0, 0, 0], ["In", "3a", 0, 0, 0.1974], ["In", "3a", 0, 0, 0.3976], ["In", "3a", 0, 0, 0.5969], ["In", "3a", 0, 0, 0.7975], ["P", "3a", 0, 0, 0.0481], ["P", "3a", 0, 0, 0.2474], ["P", "3a", 0, 0, 0.4477], ["P", "3a", 0, 0, 0.8475], ["S", "3a", 0, 0, 0.6455]], "relaxed_in": "r²SCAN+rVV10", "starting_structure": "a calculated one, made by putting other elements into a structure from the Materials Project or the Crystallography Open Database and relaxing it with the learned potential PET-OMat"}, "values": {"sites": {"Hg": {"Vzz_1e21_V_per_m2": -23.2, "asymmetry": 0.0, "Vzz_axis": "along c (towards a neighbouring P)", "isotope": "201Hg", "quadrupole_coupling_size_MHz": 218, "highest_NQR_line_MHz": 109}, "In1": {"Vzz_1e21_V_per_m2": 0.88, "asymmetry": 0.0, "isotope": "115In", "quadrupole_coupling_size_MHz": 16.4, "highest_NQR_line_MHz": 2.73}, "In2": {"Vzz_1e21_V_per_m2": 1.96, "asymmetry": 0.0, "isotope": "115In", "quadrupole_coupling_size_MHz": 36.6, "highest_NQR_line_MHz": 6.1}, "In3": {"Vzz_1e21_V_per_m2": 4.24, "asymmetry": 0.0, "isotope": "115In", "quadrupole_coupling_size_MHz": 79.1, "highest_NQR_line_MHz": 13.2}, "In4": {"Vzz_1e21_V_per_m2": 1.08, "asymmetry": 0.0, "isotope": "115In", "quadrupole_coupling_size_MHz": 20.2, "highest_NQR_line_MHz": 3.36}, "P1": {"Vzz_1e21_V_per_m2": 2.07, "asymmetry": 0.0}, "P2": {"Vzz_1e21_V_per_m2": -0.179, "asymmetry": 0.0}, "P3": {"Vzz_1e21_V_per_m2": -0.166, "asymmetry": 0.0}, "P4": {"Vzz_1e21_V_per_m2": -0.183, "asymmetry": 0.0}, "S": {"Vzz_1e21_V_per_m2": 2.95, "asymmetry": 0.0, "isotope": "33S", "quadrupole_coupling_size_MHz": 4.96, "highest_NQR_line_MHz": 2.48}}}, "ground_state": {"method": "r²SCAN+rVV10", "program": "dft", "energy_above_hull_meV_per_atom": 26, "magnetic_order": "none"}, "run_times": {"this_property": ["r²SCAN+rVV10 single point with electric field gradients (10 atoms, 196 k-points): 35 s on 4 vCPUs (Intel Xeon)."]}}